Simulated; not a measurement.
{"formula": "BaPd3Te2", "space_group": "C2/m", "property": "plasma frequency and Fermi velocity", "method": {"name": "r²SCAN", "program": "The DFT code and BoltzTraP2 26.3.1", "known_error": "In our tests on 28 metals, its plasma frequencies missed the measured ones by 13% in the median and were mostly too high, most of all in the magnets Fe and FeSn, at 1.7 and 2.6 times the measured."}, "notes": ["BoltzTraP2 interpolated the bands from 557 irreducible k-points. The sums over the Fermi surface are at 300 K, without spin–orbit coupling. The plasma frequency is Drude's, unscreened. All electrons are taken to have one mean free path λ, which isn't calculated. Correlations that make electrons heavier are left out."], "values": {"plasma_frequency_eV": 2.8, "rms_fermi_velocity_1e5_m_per_s": 3.91, "resistivity_times_mean_free_path_1e-16_ohm_m2": 26.6, "lowest_plasma_frequency_eV": 1.91, "highest_plasma_frequency_eV": 3.77, "resistivity_times_mean_free_path_along_best_axis_1e-16_ohm_m2": 15.8, "resistivity_times_mean_free_path_along_worst_axis_1e-16_ohm_m2": 55.0}, "structure": {"cell": {"a": 16.993, "b": 4.592, "c": 8.318, "beta": 115.26}, "sites": [["Ba", "4i", 0.1388, 0, 0.0755], ["Pd", "4i", 0.0561, 0, 0.4055], ["Pd", "4i", 0.3084, 0, 0.5838], ["Pd", "4i", 0.3927, 0, 0.3695], ["Te", "4i", 0.1962, 0, 0.7188], ["Te", "4i", 0.485, 0, 0.7644]], "relaxed_in": "r²SCAN", "starting_structure": "a calculated one from the Alexandria database"}, "ground_state": {"method": "r²SCAN", "program": "dft", "energy_above_hull_meV_per_atom": 104, "magnetic_order": "none"}, "notes_on_the_results": {"notes": ["The plasma frequency is 3.77 eV along b, 2.37 at 7° from a and 1.91 at 7° from the normal to the ab plane, with a root mean square of 2.80. On their own k-mesh, these sums have 0.48 states per eV and atom at the Fermi level.", "The resistivity times λ is 15.8 × 10⁻¹⁶ Ω m² along b, 32.0 at 4° from a and 55.0 at 4° from the normal to the ab plane, with a harmonic mean of 26.6."]}, "run_times": {"this_property": ["r²SCAN single point with band energies, 5 runs (12 atoms, 160 k-points): from 30 s (bands at 86 k-points) to 83 s (bands at 320 k-points) on 16 vCPUs (Intel Xeon), summing to 4.9 min.", "BoltzTraP2, band interpolation and Boltzmann transport, 3 runs (12 atoms, 6 bands): from 3 s (86 irreducible k-points) to 3 s (557 irreducible k-points) on 4 vCPUs (Intel Xeon), summing to 9 s.", "Together these used 80 vCPU-minutes."]}}